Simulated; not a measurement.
{"formula": "MnGe", "space_group": "C2/m", "property": "relaxed structure and formation energy", "method": {"name": "r²SCAN", "program": "dft", "known_error": "On magnetic metals in our tests, it missed measured formation enthalpies by 0.08 eV per atom and volumes by 2% on average. Its competing phases and elements may have used any of our builds. Put on one zero, their energies agreed within 0.13 meV per atom in nine of ten, but about one magnetic run in fifty ended in another state."}, "notes": ["A learned potential took the relaxation's first steps, and DFT finished it. No distortion of lower symmetry was looked for, except any that an order of spins or orbitals brings, so the crystal may be unstable against one.", "The hull is built from a list of measured and predicted phases of these elements, in the same method. Most of those were relaxed by a learned potential and then loosely by DFT, which in a few left the potential's cell as it was.", "In our tests the cohesive energies of 22 transition metals missed by 0.4 eV per atom on average, and a compound carries its elements' errors in proportion.", "The states at the Fermi level are averaged over about 0.1 eV.", "A label such as Mn1 counts that element's sites, in the structure's order.", "The formation energy is relative to antiferromagnetic δ-Mn (lower in r²SCAN than its usual form) and diamond Ge.", "r²SCAN can give a metal moments that are too large, or that the real one lacks, and can choose the wrong order.", "r²SCAN's large moments on Mn made several metals' volumes over 5% too large in our tests."], "caution": "Some of these results are doubtful; see the notes after them.", "structure": {"cell": {"a": 12.15, "b": 3.611, "c": 6.471, "beta": 114.19}, "sites": [["Mn", "2a", 0, 0, 0], ["Mn", "2c", 0, 0, 0.5], ["Mn", "4i", 0.2473, 0, 0.3146], ["Ge", "4i", 0.1763, 0, 0.8889], ["Ge", "4i", 0.413, 0, 0.7055]], "relaxed_in": "r²SCAN", "before_relaxation": {"source": "a calculated one from the Open Quantum Materials Database", "space_group": "C2/m", "cell": {"a": 11.829, "b": 3.988, "c": 5.039, "beta": 102.63}, "sites": [["Mn", "2a", 0, 0, 0], ["Mn", "2c", 0, 0, 0.5], ["Mn", "4i", 0.1999, 0, 0.3483], ["Ge", "4i", 0.1864, 0, 0.8406], ["Ge", "4i", 0.4328, 0, 0.7127]]}}, "values": {"formation_energy_eV_per_atom": -0.101, "energy_above_hull_meV_per_atom": 53, "cohesive_energy_eV_per_atom": 3.66, "band_gap_eV": 0.0, "states_at_fermi_level_per_eV_per_atom": 0.33, "unenhanced_sommerfeld_coefficient_mJ_per_K2_per_mol_of_atoms": 0.77, "density_g_per_cm3": 6.54, "volume_Å3_per_atom": 16.19, "magnetic_order": "antiferromagnetic", "kind_of_order_is_decided_in_this_method": true, "net_moment_μB_per_formula_unit": 0.0, "dimensions_of_bonding": 3, "is_polar": false, "nearest_neighbours_Å": {"Mn–Ge": 2.51}, "neighbours": {"Mn1": "6 Ge at 2.52 Å and 2 Mn at 2.86 Å", "Mn2": "6 Ge (2 at 2.55 and 4 at 2.70 Å) [octahedron, angles 82 to 98°]", "Mn3": "6 Ge (1 at 2.51, 1 at 2.53 and 4 at 2.62 Å) and 3 Mn (1 at 2.86 and 2 at 2.98 Å)", "Ge1": "5 Mn at 2.52 to 2.62 Å and 2 Ge at 2.53 Å", "Ge2": "7 Mn at 2.51 to 2.70 Å"}, "lowest_mixture_of_other_formulas": [{"formula": "Mn5Ge3", "space_group": "P6_3/mcm", "share_of_atoms": 0.8, "formation_energy_eV_per_atom": -0.193, "structure_is_from": "the Materials Project"}, {"formula": "Ge", "share_of_atoms": 0.2}], "energy_above_that_mixture_meV_per_atom": 53}, "measured": ["Measured on MnGe (P213): Sommerfeld coefficient 8 mJ/(K² mol of atoms).", "Measured on MnGe (P213): band gap 0 eV (a metal, no gap).", "Measured on MnGe (cubic B20 (FeSi type), P213): saturation moment per atom 1 μB (ceramic, high-field magnetisation).", "Measured on MnGe (B20, P213): saturation moment per atom 0.95 μB (in a saturating field, 5 K, approximate; field-induced technical saturation above about 13 T, helimagnet, magnetization curves)."], "notes_on_the_results": {"notes": ["The crystal's relaxation moved far from the starting structure.", "Another structure of this formula, one built by analogy with a form of NiGe, in space group P6_3/mmc, lies 22 meV per atom below the crystal. That structure has a formation energy of −0.124 eV per atom and 16.4 Å³ per atom, and is listed with 8 atoms in its primitive cell. On its own mesh of k-points, that structure's gap is zero in r²SCAN.", "Another structure of this formula, one from the Materials Project in space group P2_13, lies 35 meV per atom above the crystal."]}, "run_times": {"relaxation_and_ground_state": ["The learned potential PET-OMat, first guess at the structure, which DFT may not use (8 atoms): 14 s on 4 vCPUs (AMD EPYC).", "r²SCAN single point, 2 runs (8 atoms): 8 s (420 k-points, light settings) and 12 s (100 k-points, spin-polarised) on 4 vCPUs (AMD EPYC).", "r²SCAN single point, 42 runs (spin-polarised): from 7 s (8 atoms, 420 k-points, light settings) to 33 s (32 atoms, 108 k-points, light settings) on 16 vCPUs (AMD EPYC), summing to 9.3 min.", "r²SCAN relaxation, 12 runs (spin-polarised): from 14 s (16 atoms, 144 k-points, 3 steps) to 47 s (16 atoms, 168 k-points, 13 steps) on 16 vCPUs (AMD EPYC), summing to 5.4 min.", "r²SCAN single point with band energies (16 atoms, 336 k-points, bands at 266 k-points, spin-polarised): 46 s on 16 vCPUs (AMD EPYC).", "Together these used 4.2 vCPU-hours."]}}